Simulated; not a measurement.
{"film": "amorphous In–Zn oxide (In:Zn = 1:3)", "defect": "one added H", "series": "Added H atoms in amorphous In–Zn oxide (In:Zn = 1:3), from site to site", "method": "Plane-wave PAW DFT in our DFT code, at the one k-point (¼, ¼, ¼) and at the film's own fixed lattice. r²SCAN found the structures, with the middle of a smooth cutoff at 330 eV in the searches and then at 540 eV. HSE06, DD-PBE0 and HISS are single points at those structures, at 510 eV. DD-PBE0 has 1/ε∞ = 0.252 of exact exchange, by the film's calculated ε∞, and HISS is a double range-separated hybrid. An even number of electrons was relaxed without spin, and then tested for a lower magnetic state in r²SCAN, but in the hybrids only at saddles with a narrow gap. \"HSE06, relaxed\" is no single point, but has each structure converged again in HSE06. At each charge DFT relaxed starting structures about the site, and for a full shell that stayed there a learned potential proposed more. The lowest form at the site was taken, which needn't be the lowest in the cell. Where hops were searched, it then settled, step by step, into any lower minimum that it reaches with its electrons kept, either over less than 0.2 eV or, if that minimum is no hop away, by a way no higher than its lowest hop. Values are for the settled form unless they say otherwise. H was searched throughout one sphere, of radius 3.5 Å about an O, so its forms lie at different places. At +1 it's a hydroxyl. At −1 it was searched as H⁻ on metal, and separately as a hydroxyl beside two electrons that metals trap within 4.2 Å of the H, and a level takes the lower of those in each method unless it says otherwise. That second search mostly began by drawing two metals together as the O between them made way. It had no learned potential, hops or settling, so how fast its form arises is unknown, and charge 0 wasn't started from it. A hop moves an O or H by over 1.5 Å to another site, or changes what an H is bonded to. It keeps any trapped electrons at every minimum and saddle on its way, and in r²SCAN has a barrier back of at least 0.15 eV. Its barrier is r²SCAN's highest saddle over the start, with no zero-point energy or correction for images. Where it has several, those within 0.1 eV of that one were tested too, and some lower ones, as where its prefactor is large. Its rate adds the waiting time over any of them that lengthens the wait by a quarter or more in some method. An untested one may still be the slowest. A rate is along that one way, and counts no time in any minimum but the start. A hop's end may fall further. A single hop may be undone, so these aren't the activation energies of diffusion. Climbing-image nudged elastic bands (NEBs) ran towards the likeliest neighbouring minima. A saddle was sought at each hump, and any that converged was relaxed down both sides, until saddles, or NEBs with no hump, joined the two ends, or a few rounds had run. The lowest hops found are given, with each sort of end in turn. Rates are from harmonic transition-state theory with quantum modes and no thermal expansion, times Skodje and Truhlar's tunnelling factor for a parabolic barrier. A prefactor is one saddle's rate divided by exp(−barrier/kT), so it includes the zero-point energy, which the barrier leaves out. Every method's rate has r²SCAN's prefactor, in which any other mode within 15 cm⁻¹ of zero counts as 15. The modes are the whole cell's, at the lower cutoff. Structures and charges are r²SCAN's. In, Ga and Zn count as bonded to O within 2.65, 2.35 and 2.5 Å, and to H within 2.45, 2.2 and 2.25. A bond to O is broken or made if it passes that by 0.15 Å on both sides. Coordinates are in Å from the O, the vacant site, the H or the middle of two H.", "film's_making": "The film is modelled by 7 cubic, periodic and stoichiometric cells of 153 atoms, with no surface and no hydrogen of their own. A learned potential cooled each from a melt, at 30 K/ps from 1,900 to 700 K, at no pressure. Most compositions were cooled more slowly, but those like this one then tend to crystallise. 3 more of this film's cells were dropped for beginning to crystallise. r²SCAN relaxed the cells to zero pressure, though a cube keeps a shear stress of about 1 GPa, and aged them: it put a vacancy (neutral, and +2) or a proton at each O, or a hydride beside each metal atom, relaxed, undid that and relaxed again, and kept any form that was over 0.04 eV lower with no O–O or metal–metal bond. A wider search can still find lower ones. A sputtered or ALD film isn't made so, and its structure may differ.", "known_errors": "At 34 sites r²SCAN's search was repeated with twice the effort and another seed. Of their 50 lowest barriers, 37 stayed within 0.05 eV. The rest moved by a median of 24%, and three several-fold, mostly as the defect began in another form. At the full cutoff and with opposite finite differences, 12 hops' r²SCAN prefactors moved by 0.08 of a decade (root mean square; 20%), but the harmonic approximation itself wasn't tested. Converged again in cells eight times as large, in r²SCAN at the lower cutoff, 61 barriers moved by 0.10 eV (root mean square; 12% of their mean), and most where the defect rearranges the film widely. Nine more had saddles whose filled level lay over r²SCAN's conduction edge or within 0.3 eV of it, and at least four of those ionised. Even with their electrons kept at the defect, the nine fell by 25% on average (17% in HSE06 at those structures), and two by over 75%. At the same structures, 31 r²SCAN barriers differed in VASP by 0.05 eV (root mean square; 6%). Against the RPA at the same structures, 36 barriers of defects with H were on average 12% lower in r²SCAN, and 7 to 8% in HSE06 and DD-PBE0, while HISS's scattered by 12%. For 24 of bare vacancies, the root mean square difference was 5% in HSE06 and DD-PBE0, 10% in r²SCAN and 14% in HISS. ", "lab_check": "We found no measurement of single hops in a film, or of H⁻'s, so only H⁺'s long-range diffusion was tested. For H⁺ in crystalline In₂O₃, HSE06's diffusivity at 450 °C was 6 times the measured one, within our bar of 30 times, but its activation energy was 44% (0.21 eV) too high, which misses our bar of 25%. In amorphous InGaZnO₄, HSE06's diffusivity (a geometric mean of eight cells) was off from four measured ones by a factor of 12 (from the logarithms' root mean square), within the bar of 30, being about 12 times too low at 100 °C and 19 times too high at 400. Its activation energy was 54% (0.44 eV) over the slope through those four, which misses the bar of 25%, and the other methods' were 46 to 68% over. The search was widened after the first comparison, in which HSE06 had a factor of 14 and 61%. The four are from one study, by way of a later paper's figure, of films rich in H whose ratio we took to be 1:1:1, and don't lie on one line: deuterium's slope up to 200 °C is 0.89 eV, and H's from 300 °C is 1.29. In crystalline ZnO, where we set no bar as measured slopes disagree, HSE06's diffusivity at 300 °C was about 85 times two measured ones, which traps may lower. Models of films' anneals and transistors' drift that were built on like calculations have missed their tests against measurements.", "cell": {"atoms": "In18 Zn54 O81", "side_Å": 12.35, "film's_density_g/cm³": 6.03}, "site": "cell 1, site 94, an O that was chosen at random, apart from its cell's others", "charges": [{"charge": "+1", "start": {"hydrogen_is": "a hydroxyl", "hydrogen": [{"nearest_O_Å": 0.997, "next_O_Å": 1.66, "between_those_O_Å": 2.54, "nearest_O's_metals": "Zn at 2.01 Å (4 O), In at 2.10 Å (5 O), In at 2.54 Å (6 O)", "Bader_charge_e": 0.62}]}, "search": "49 relaxations at neighbouring places, 96 NEBs and 89 saddles", "hops": [{"hop": "the proton moves to another O", "saddles_on_the_way": 3, "H_moves_Å": [2.75], "film's_change": {"furthest_move": "In by 1.50 Å", "move_over_0.5_Å": "1 In and 2 Zn", "bonds_broken": "2 In–O and 1 Zn–O", "bonds_made": "2 In–O and 2 Zn–O"}, "saddle": {"its_unstable_mode_moves_most": "In", "hydrogen": [{"nearest_O_Å": 1.007, "next_O_Å": 1.69, "between_those_O_Å": 2.7, "nearest_O's_metals": "Zn at 1.96 Å (4 O), Zn at 2.00 Å (5 O), Zn at 2.02 Å (4 O)", "Bader_charge_e": 0.62}], "moving_O's_metals": "Zn at 1.96 Å (4 O), In at 2.09 Å (5 O), Zn at 2.34 Å (5 O)", "atoms_within_3.5_Å_of_the_moving_O_xyz": "O 0.00 0.00 0.00; H -0.41 -0.54 -1.55; Zn -1.41 -1.29 0.45; In 2.02 -0.46 -0.27; Zn -1.80 1.48 -0.19; O -0.61 -0.81 -2.50; In 0.17 0.01 2.71; O -1.52 1.23 1.89; In 0.98 2.41 -1.18; O 1.88 0.76 -2.06; O -2.94 -0.17 0.00; O 2.15 -0.69 1.92; O -1.03 2.10 -1.87; O -0.92 -1.71 2.45; O 1.69 -2.21 -1.48; O -1.11 -3.17 0.06; O 2.66 2.13 0.26", "imaginary_wavenumber_cm⁻¹": 86}, "end": {"hydrogen_is": "a hydroxyl", "hydrogen": [{"nearest_O_Å": 0.991, "next_O_Å": 1.78, "between_those_O_Å": 2.77, "nearest_O's_metals": "Zn at 1.97 Å (4 O), Zn at 2.01 Å (4 O), Zn at 2.03 Å (4 O)", "Bader_charge_e": 0.62}]}, "end_over_the_start_eV": {"r²SCAN": 0.65, "HSE06": 0.56, "DD-PBE0": 0.57, "HISS": 0.54, "HSE06, relaxed": 0.56}, "barrier_eV": {"r²SCAN": 0.8, "HSE06": 0.8, "DD-PBE0": 0.81, "HISS": 0.9, "HSE06, relaxed": 0.76}, "barrier's_range_across_methods": {"eV": 0.14, "percent_of_their_mean": 17}, "zero-point_change_eV": -0.03, "other_saddles_that_slow_it": [{"over_r²SCAN's_highest_eV": {"r²SCAN": 0.0, "HSE06": 0.0, "DD-PBE0": -0.01, "HISS": -0.12}, "imaginary_wavenumber_cm⁻¹": 271, "zero-point_change_eV": 0.01, "prefactor_THz": {"100 °C": 8.0, "250 °C": 10.0, "400 °C": 12.0}}], "rates": {"100 °C": {"prefactor_THz": 7.0, "log10_of_the_rate_per_second": {"r²SCAN": 1.7, "HSE06": 1.8, "DD-PBE0": 1.7, "HISS": 0.6, "HSE06, relaxed": 2.3}, "range_in_decades": 1.6, "H's_rate_over_D's": 1.1}, "250 °C": {"prefactor_THz": 6.2, "log10_of_the_rate_per_second": {"r²SCAN": 4.8, "HSE06": 4.9, "DD-PBE0": 4.9, "HISS": 4.1, "HSE06, relaxed": 5.2}, "range_in_decades": 1.1, "H's_rate_over_D's": 1.1}, "400 °C": {"prefactor_THz": 5.9, "log10_of_the_rate_per_second": {"r²SCAN": 6.6, "HSE06": 6.6, "DD-PBE0": 6.6, "HISS": 6.0, "HSE06, relaxed": 6.9}, "range_in_decades": 0.9, "H's_rate_over_D's": 1.1}}, "notes": ["Its rates, and H's over D's (in r²SCAN), count the other saddle given too, while the barrier and the prefactor beside them are those of r²SCAN's highest alone. A height over it is from single points at both saddles, as the search left them, with spin tested only at a narrow gap. Relaxed HSE06 takes HSE06's."]}, {"hop": "the proton moves to another O", "saddles_on_the_way": 4, "at_the_highest": "H turns on its O", "H_moves_Å": [0.62], "film's_change": {"furthest_move": "Zn by 1.08 Å", "move_over_0.5_Å": "2 Zn", "bonds_broken": "2 Zn–O", "bonds_made": "3 Zn–O"}, "saddle": {"its_unstable_mode_moves_most": "H", "hydrogen": [{"nearest_O_Å": 0.965, "next_O_Å": 2.16, "between_those_O_Å": 3.11, "nearest_O's_metals": "Zn at 1.98 Å (4 O), In at 2.08 Å (5 O)", "Bader_charge_e": 0.52}], "atoms_within_3.5_Å_of_the_moving_H_xyz": "H 0.00 0.00 0.00; O 0.23 -0.71 0.61; O -0.77 1.37 -1.47; Zn -1.22 -1.86 -0.07; Zn -2.01 1.09 -0.04; In 1.24 1.86 -0.84; In 2.18 -1.23 0.10; O 1.97 0.08 -1.63; O -1.74 0.87 1.84; O -0.61 -1.71 -2.08; O -2.84 -0.78 0.00; O 0.55 2.87 0.92; Zn -1.06 0.01 -2.94; O 2.81 1.50 0.63", "imaginary_wavenumber_cm⁻¹": 248}, "end": {"hydrogen_is": "a hydroxyl", "hydrogen": [{"nearest_O_Å": 1.029, "next_O_Å": 1.51, "between_those_O_Å": 2.49, "nearest_O's_metals": "Zn at 2.00 Å (4 O), Zn at 2.08 Å (4 O), In at 2.15 Å (6 O)", "Bader_charge_e": 0.63}]}, "end_over_the_start_eV": {"r²SCAN": 0.17, "HSE06": 0.14, "DD-PBE0": 0.15, "HISS": 0.17, "HSE06, relaxed": 0.14}, "barrier_eV": {"r²SCAN": 0.98, "HSE06": 0.98, "DD-PBE0": 0.98, "HISS": 1.03, "HSE06, relaxed": 0.97}, "barrier's_range_across_methods": {"eV": 0.05, "percent_of_their_mean": 5}, "zero-point_change_eV": -0.02, "other_saddles_that_slow_it": [{"over_r²SCAN's_highest_eV": {"r²SCAN": -0.17, "HSE06": -0.18, "DD-PBE0": -0.18, "HISS": -0.24}, "imaginary_wavenumber_cm⁻¹": 271, "zero-point_change_eV": 0.01, "prefactor_THz": {"100 °C": 8.0, "250 °C": 10.0, "400 °C": 12.0}}], "rates": {"100 °C": {"prefactor_THz": 270.0, "log10_of_the_rate_per_second": {"r²SCAN": 1.1, "HSE06": 1.2, "DD-PBE0": 1.1, "HISS": 0.6, "HSE06, relaxed": 1.2}, "range_in_decades": 0.7, "H's_rate_over_D's": 1.1}, "250 °C": {"prefactor_THz": 320.0, "log10_of_the_rate_per_second": {"r²SCAN": 4.8, "HSE06": 4.9, "DD-PBE0": 4.9, "HISS": 4.6, "HSE06, relaxed": 4.9}, "range_in_decades": 0.4, "H's_rate_over_D's": 1.1}, "400 °C": {"prefactor_THz": 350.0, "log10_of_the_rate_per_second": {"r²SCAN": 6.8, "HSE06": 6.9, "DD-PBE0": 6.8, "HISS": 6.7, "HSE06, relaxed": 6.9}, "range_in_decades": 0.2, "H's_rate_over_D's": 1.1}}, "notes": ["Its rates, and H's over D's (in r²SCAN), count the other saddle given too, while the barrier and the prefactor beside them are those of r²SCAN's highest alone. A height over it is from single points at both saddles, as the search left them, with spin tested only at a narrow gap. Relaxed HSE06 takes HSE06's."]}, {"hop": "the proton moves to another O", "saddles_on_the_way": 5, "at_the_highest": "a rearrangement on the way", "H_moves_Å": [3.04], "film's_change": {"furthest_move": "In by 1.51 Å", "move_over_0.5_Å": "2 In and 3 Zn", "bonds_broken": "4 In–O and 2 Zn–O", "bonds_made": "2 In–O and 4 Zn–O"}, "saddle": {"its_unstable_mode_moves_most": "H", "hydrogen": [{"nearest_O_Å": 0.99, "next_O_Å": 1.8, "between_those_O_Å": 2.72, "nearest_O's_metals": "In at 2.22 Å (5 O), In at 2.22 Å (6 O), Zn at 2.22 Å (5 O)", "Bader_charge_e": 0.58}], "atoms_within_3.5_Å_of_the_moving_H_xyz": "H 0.00 0.00 0.00; O -0.23 0.94 -0.20; O 0.04 -1.76 -0.38; Zn -2.07 -0.12 -0.87; In 0.91 0.41 -2.03; O -1.78 -0.71 1.37; In -0.76 1.11 1.95; O 0.97 -0.16 2.33; O 2.47 0.32 -0.49; In -0.01 -1.96 1.78; O -1.13 0.07 -2.59; Zn 2.73 -0.62 1.40; In 1.90 -2.48 -0.97; Zn -1.36 -2.90 -1.13", "imaginary_wavenumber_cm⁻¹": 62}, "end": {"hydrogen_is": "a hydroxyl", "hydrogen": [{"nearest_O_Å": 0.968, "next_O_Å": 2.03, "between_those_O_Å": 2.76, "nearest_O's_metals": "In at 2.25 Å (5 O), In at 2.26 Å (6 O), In at 2.27 Å (6 O)", "Bader_charge_e": 0.55}]}, "end_over_the_start_eV": {"r²SCAN": 1.05, "HSE06": 0.92, "DD-PBE0": 0.92, "HISS": 0.82, "HSE06, relaxed": 0.91}, "barrier_eV": {"r²SCAN": 1.31, "HSE06": 1.21, "DD-PBE0": 1.22, "HISS": 1.25, "HSE06, relaxed": 1.2}, "barrier's_range_across_methods": {"eV": 0.11, "percent_of_their_mean": 9}, "zero-point_change_eV": -0.01, "rates": {"100 °C": {"prefactor_THz": 75.0, "log10_of_the_rate_per_second": {"r²SCAN": -3.8, "HSE06": -2.5, "DD-PBE0": -2.6, "HISS": -3.1, "HSE06, relaxed": -2.4}, "range_in_decades": 1.4, "H's_rate_over_D's": 0.9}, "250 °C": {"prefactor_THz": 85.0, "log10_of_the_rate_per_second": {"r²SCAN": 1.3, "HSE06": 2.2, "DD-PBE0": 2.2, "HISS": 1.9, "HSE06, relaxed": 2.3}, "range_in_decades": 1.0, "H's_rate_over_D's": 0.9}, "400 °C": {"prefactor_THz": 92.0, "log10_of_the_rate_per_second": {"r²SCAN": 4.1, "HSE06": 4.9, "DD-PBE0": 4.8, "HISS": 4.6, "HSE06, relaxed": 4.9}, "range_in_decades": 0.8, "H's_rate_over_D's": 0.9}}}]}, {"charge": "−1", "start": {"hydrogen_is": "H on metal", "hydrogen": [{"nearest_O_Å": 2.518, "its_metals": "Zn at 1.68 Å (4 O), Zn at 1.73 Å (4 O)", "Bader_charge_e": -0.42}]}, "search": "43 relaxations at neighbouring places, 16 NEBs and 27 saddles", "ionising": "It can give electrons to the conduction band, as it becomes a hydroxyl. In r²SCAN the lowest such way found has its top 0.75 eV over the start. That is only an upper bound, and has no rate, since the band lies well over its true edge at this k-point.", "hops": [{"hop": "H moves among the metals", "saddles_on_the_way": 2, "H_moves_Å": [2.13], "film's_change": {"furthest_move": "O by 1.39 Å", "move_over_0.5_Å": "6 O", "bonds_broken": "1 In–O and 4 Zn–O", "bonds_made": "4 Zn–O"}, "saddle": {"its_unstable_mode_moves_most": "H", "hydrogen": [{"nearest_O_Å": 2.205, "its_metals": "Zn at 1.63 Å (3 O), Zn at 1.68 Å (3 O)", "Bader_charge_e": -0.36}], "atoms_within_3.5_Å_of_the_moving_H_xyz": "H 0.00 0.00 0.00; Zn 1.05 -1.00 -0.74; Zn 0.79 0.51 1.40; O 0.30 2.08 -0.68; O 0.71 -1.43 1.85; O -0.29 -1.73 -2.04; Zn -1.77 -0.34 -2.14; Zn 1.04 1.42 -2.29; Zn -1.22 -1.66 2.04; O 2.48 0.18 -1.71; Zn -1.49 2.73 -0.37; O -2.49 1.38 -1.35; O -0.23 1.49 2.79; O -2.68 -0.45 1.80; Zn -3.31 0.45 0.12; O 2.05 -2.65 -0.51", "imaginary_wavenumber_cm⁻¹": 77}, "end": {"hydrogen_is": "H on metal", "hydrogen": [{"nearest_O_Å": 2.403, "its_metals": "Zn at 1.63 Å (3 O), Zn at 1.69 Å (4 O)", "Bader_charge_e": -0.4}]}, "end_over_the_start_eV": {"r²SCAN": 0.34, "HSE06": 0.38, "DD-PBE0": 0.38, "HISS": 0.39, "HSE06, relaxed": 0.35}, "barrier_eV": {"r²SCAN": 0.71, "HSE06": 0.76, "DD-PBE0": 0.76, "HISS": 0.88, "HSE06, relaxed": 0.75}, "barrier's_range_across_methods": {"eV": 0.17, "percent_of_their_mean": 22}, "zero-point_change_eV": -0.02, "rates": {"100 °C": {"prefactor_THz": 1.5, "log10_of_the_rate_per_second": {"HSE06": 1.9, "DD-PBE0": 1.9, "HISS": 0.3, "HSE06, relaxed": 2.0}, "range_in_decades": 1.7, "H's_rate_over_D's": 0.9}, "250 °C": {"prefactor_THz": 1.5, "log10_of_the_rate_per_second": {"HSE06": 4.9, "DD-PBE0": 4.8, "HISS": 3.7, "HSE06, relaxed": 4.9}, "range_in_decades": 1.2, "H's_rate_over_D's": 0.9}, "400 °C": {"prefactor_THz": 1.5, "log10_of_the_rate_per_second": {"HSE06": 6.5, "DD-PBE0": 6.5, "HISS": 5.6, "HSE06, relaxed": 6.6}, "range_in_decades": 0.9, "H's_rate_over_D's": 1.0}}, "notes": ["At the saddle, in r²SCAN, the highest filled level lies over the conduction edge or within 0.3 eV of it, so in a larger cell the band may take its electrons."]}, {"hop": "H moves among the metals", "saddles_on_the_way": 2, "H_moves_Å": [3.21], "film's_change": {"furthest_move": "O by 1.18 Å", "move_over_0.5_Å": "6 O", "bonds_broken": "1 In–O and 5 Zn–O", "bonds_made": "5 Zn–O"}, "saddle": {"its_unstable_mode_moves_most": "H", "hydrogen": [{"nearest_O_Å": 2.404, "its_metals": "Zn at 1.59 Å (3 O)", "Bader_charge_e": -0.41}], "atoms_within_3.5_Å_of_the_moving_H_xyz": "H 0.00 0.00 0.00; Zn -0.96 0.97 0.82; Zn 2.04 -0.53 -0.98; O 2.13 -0.51 0.98; Zn -0.77 -2.19 -0.96; O 0.57 -1.19 -2.14; O -2.68 0.15 0.18; Zn 2.20 1.39 0.86; O -0.76 1.54 -2.31; Zn -2.32 0.16 -1.79; O -0.51 2.91 0.58; Zn 0.35 2.81 -1.16; O -1.31 0.92 2.70; Zn -2.54 -1.41 1.36; Zn 0.65 0.46 -3.19", "imaginary_wavenumber_cm⁻¹": 249}, "end": {"hydrogen_is": "H on metal", "hydrogen": [{"nearest_O_Å": 2.406, "its_metals": "Zn at 1.67 Å (3 O), Zn at 1.85 Å (4 O)", "Bader_charge_e": -0.44}]}, "end_over_the_start_eV": {"r²SCAN": 0.57, "HSE06": 0.64, "DD-PBE0": 0.65, "HISS": 0.84, "HSE06, relaxed": 0.63}, "barrier_eV": {"r²SCAN": 0.77, "HSE06": 0.85, "DD-PBE0": 0.86, "HISS": 1.05, "HSE06, relaxed": 0.85}, "barrier's_range_across_methods": {"eV": 0.28, "percent_of_their_mean": 32}, "zero-point_change_eV": -0.11, "rates": {"100 °C": {"prefactor_THz": 350.0, "log10_of_the_rate_per_second": {"r²SCAN": 4.1, "HSE06": 3.0, "DD-PBE0": 3.0, "HISS": 0.4, "HSE06, relaxed": 3.0}, "range_in_decades": 3.8, "H's_rate_over_D's": 1.4}, "250 °C": {"prefactor_THz": 240.0, "log10_of_the_rate_per_second": {"r²SCAN": 7.0, "HSE06": 6.2, "DD-PBE0": 6.1, "HISS": 4.3, "HSE06, relaxed": 6.2}, "range_in_decades": 2.7, "H's_rate_over_D's": 1.3}, "400 °C": {"prefactor_THz": 200.0, "log10_of_the_rate_per_second": {"r²SCAN": 8.5, "HSE06": 7.9, "DD-PBE0": 7.9, "HISS": 6.4, "HSE06, relaxed": 7.9}, "range_in_decades": 2.1, "H's_rate_over_D's": 1.3}}}]}], "note_on_the_runs": "A run of rough relaxations has up to four, with the time of all and the steps of the longest.", "run_times": ["rough r²SCAN relaxations of a search, in our DFT code, 28 runs (154 atoms): 67 to 515 s each on 8 vCPUs (AMD EPYC, Intel Xeon).", "rough r²SCAN bands, with their saddles and descents, in our DFT code, 112 runs (154 atoms): 120 to 2,646 s each on 8 vCPUs (AMD EPYC, Intel Xeon).", "r²SCAN saddle search and single point, in our DFT code, 6 runs (154 atoms): 160 to 351 s each on 8 vCPUs (AMD EPYC, Intel Xeon).", "single points in HSE06, DD-PBE0, HISS, with the search for lower states, in our DFT code, 10 runs (154 atoms): 33 to 41 s each on one H200.", "HSE06 saddle search and single point, in our DFT code, 5 runs (154 atoms): 23 to 61 s each on one H200.", "r²SCAN relaxation and single point, in our DFT code, 5 runs (154 atoms): 120 to 194 s each on 8 vCPUs (AMD EPYC).", "HSE06 relaxation and single point, in our DFT code, 5 runs (154 atoms): 17 to 20 s each on one H200.", "the whole cell's rough r²SCAN force constants, by finite differences, in our DFT code, 2 runs (154 atoms): 153 to 157 s each on one H100.", "the whole cell's rough r²SCAN force constants, by finite differences, in our DFT code, 6 runs (154 atoms): 132 to 154 s each on one H200.", "single points in r²SCAN, HSE06, DD-PBE0, HISS, with the search for lower states, in our DFT code, 3 runs (154 atoms): 46 to 61 s each on one H100."]}